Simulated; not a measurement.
{"formula": "Nb2CrMn5B2", "space_group": "P4/mbm", "property": "magnetic ground state among collinear orders", "method": {"name": "r²SCAN", "program": "dft", "known_error": "On metals of V to Ni other than oxides and halides in our tests, it told rightly whether a magnet has a net moment or is an antiferromagnet in 82 of 96, made strong magnets' net moments 14% too large on average, and gave moments to 13 of 22 that have no magnetic order. Its competing phases and elements may have used any of our builds. Put on one zero, their energies agreed within 0.13 meV per atom in nine of ten, but about one magnetic run in fifty ended in another state."}, "notes": ["The moments are spins alone, and a site's is that within a sphere whose radius is about 0.4 of its atom's shortest bond.", "A label such as Mn1 counts that element's sites, in the structure's order.", "Moments that are too large can reverse the polarisation's sign, as they do in iron.", "r²SCAN puts the magnetic metals Cr, Fe and Co too low in energy beside many of their compounds, so one that has been made can seem unstable, most of all where that element is among its competing phases.", "In our tests r²SCAN made most magnetic metals' net moments too large, a few by over half. A weak moment can be several times too large, and even a large one may not be real."], "caution": "Some of these results are doubtful; see the notes after them.", "values": {"magnetic_order": "ferrimagnetic", "kind_of_order_is_decided_in_this_method": true, "net_moment_μB_per_formula_unit": 5.89, "magnetisation_T": 0.58, "site_moments_μB": {"Nb": -0.45, "Cr": -2.28, "Mn1": -0.13, "Mn2": 2.4, "B": -0.16}, "spin_polarisation_at_fermi_level_percent": -10, "list_of_orders": [{"order": "the ground state's order (spins opposed in all of the Cr–Mn2 pairs at 2.51 Å and none of the Mn2–Mn2 pairs at 2.65 Å)", "energy_meV_per_magnetic_atom": 0}, {"order": "spins opposed in all of the Cr–Mn2 pairs at 2.51 Å and all of the Mn2–Mn2 pairs at 2.65 Å", "energy_meV_per_magnetic_atom": 44}, {"order": "spins opposed in 7/8 of the Cr–Mn2 pairs at 2.51 Å, 5/8 of the Mn1–Mn2 pairs at 2.52 Å and 3/4 of the Mn2–Mn2 pairs at 2.65 Å", "energy_meV_per_magnetic_atom": 82}]}, "structure": {"cell": {"a": 8.622, "c": 3.169}, "sites": [["Nb", "4g", 0.1718, 0.6718, 0], ["Cr", "2a", 0, 0, 0], ["Mn", "2c", 0, 0.5, 0.5], ["Mn", "8j", 0.0672, 0.2155, 0.5], ["B", "4g", 0.3789, 0.8789, 0]], "relaxed_in": "r²SCAN", "starting_structure": "a calculated one from the Alexandria database"}, "ground_state": {"method": "r²SCAN", "program": "dft", "energy_above_hull_meV_per_atom": 127}, "notes_on_the_results": {"notes": ["By their coarse meshes of k-points, the list's energies can be several meV off.", "The polarisation is averaged over about 0.1 eV, and is negative since it favours the minority spin.", "Spins are opposed in all of the Cr–Mn2 pairs at 2.51 Å and in none of the Mn2–Mn2 pairs at 2.65 Å.", "This is the lowest state found from 61 collinear starts. The list's distances and energies, per magnetic atom, are from rougher runs with fewer k-points, on the structure relaxed from parallel spins. Some spins of a parallel start turned over by themselves, so there is no relaxed parallel state to compare with. The list leaves out further states, from +85 up. The atoms that count as magnetic here are all of the Cr and 4/5 of the Mn."]}}